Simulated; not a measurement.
{"formula": "KICl2", "space_group": "P2_1/c", "property": "Bader charges", "method": {"name": "r²SCAN+rVV10, with Bader's analysis of the density", "program": "our DFT code", "known_error": "In our tests on over 100 crystals, our DFT code's and VASP's mean charges of an element differed by 0.01 e in the median, and by about 0.3 e at most, in perchlorates, where our DFT code's match a calculation with all the electrons."}, "notes": ["A Bader charge is not an oxidation state: in a salt it's usually smaller, and in an alloy it also counts how the atoms share the space.", "Our own script averages the atoms' charges, and gives any maximum of the density on a bond between two like atoms of a non-metal or metalloid to those atoms.", "The values leave out spin–orbit coupling.", "The remaining notes are on the crystal's structure and ground state.", "The gap of a halide in r²SCAN+rVV10 is typically 25 to 35% too narrow, by our tests.", "With spin–orbit coupling a gap in r²SCAN+rVV10 is usually too narrow, so it needn't be nearer the real one than the gap without."], "caution": "The crystal's structure or ground state is in some doubt; see the notes after the results.", "values": {"mean_charges_e": {"K": 0.87, "I": 0.29, "Cl": -0.58}, "mean_basin_volumes_Å3": {"K": 21.0, "I": 41.5, "Cl": 32.8}}, "structure": {"cell": {"a": 8.359, "b": 10.694, "c": 12.018, "beta": 107.04}, "sites": [["K", "4e", 0.0293, 0.1947, 0.4085], ["K", "4e", 0.4574, 0.066, 0.1899], ["I", "4e", 0.137, 0.5158, 0.3857], ["I", "4e", 0.2842, 0.5926, 0.9182], ["Cl", "4e", 0.0982, 0.1787, 0.1618], ["Cl", "4e", 0.2438, 0.0169, 0.5975], ["Cl", "4e", 0.3162, 0.6947, 0.7321], ["Cl", "4e", 0.3701, 0.1504, 0.9297]], "relaxed_in": "r²SCAN+rVV10", "starting_structure": "a calculated one from the Materials Project"}, "ground_state": {"method": "r²SCAN+rVV10", "program": "our DFT code", "energy_above_hull_meV_per_atom": 0, "magnetic_order": "none"}, "notes_on_the_results": {"notes": ["The remaining notes are on the crystal's structure and ground state.", "The ground state's band edges weren't searched for again with spin–orbit coupling, so its gap with that may be too wide."]}, "run_times": {"this_property": ["Our DFT code, r²SCAN+rVV10 single point with Bader charges (32 atoms, 40 k-points): 41 s on 16 vCPUs (AMD EPYC)."]}}